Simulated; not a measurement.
{"formula": "Ti2Te", "space_group": "C2/m", "property": "Bader charges", "method": {"name": "r²SCAN, with Bader's analysis of the density", "program": "our DFT code", "known_error": "In our tests on over 100 crystals, our DFT code's and VASP's mean charges of an element differed by 0.01 e in the median, and by about 0.3 e at most, in perchlorates, where our DFT code's match a calculation with all the electrons."}, "notes": ["Sites are numbered by element in the order of the structure's list, and are given only where an element's atoms differ by 0.05 e or more.", "A Bader charge is not an oxidation state: in a salt it's usually smaller, and in an alloy it also counts how the atoms share the space.", "Our own script averages the atoms' charges, and gives any maximum of the density on a bond between two like atoms of a non-metal or metalloid to those atoms.", "Electrons between the atoms, as in an electride, count as an atom's unless the density has a maximum there.", "The values leave out spin–orbit coupling.", "The remaining notes are on the crystal's structure and ground state.", "r²SCAN can give a metal moments that are too large, or that the real one lacks, and can choose the wrong order."], "caution": "The crystal's structure or ground state is in some doubt; see the notes after the results.", "structure": {"cell": {"a": 14.3, "b": 3.676, "c": 9.449, "beta": 91.25}, "sites": [["Ti", "4i", 0.082, 0, 0.4198], ["Ti", "4i", 0.2106, 0, 0.1309], ["Ti", "4i", 0.262, 0, 0.6058], ["Ti", "4i", 0.4053, 0, 0.3632], ["Te", "4i", 0.1469, 0, 0.8537], ["Te", "4i", 0.4257, 0, 0.8036]], "relaxed_in": "r²SCAN", "starting_structure": "a calculated one from the Open Quantum Materials Database"}, "values": {"mean_charges_e": {"Ti": 0.61, "Te": -1.22}, "charges_of_unlike_sites_e": {"Ti1": 0.18, "Ti2": 1.12, "Ti3": 0.49, "Ti4": 0.64, "Te1": -1.25, "Te2": -1.18}, "mean_basin_volumes_Å3": {"Ti": 15.0, "Te": 32.0}}, "ground_state": {"method": "r²SCAN", "program": "our DFT code", "energy_above_hull_meV_per_atom": 33, "magnetic_order": "antiferromagnetic"}, "notes_on_the_results": {"notes": ["The remaining notes are on the crystal's structure and ground state.", "Learned potentials relaxed some other structures of this formula and put them higher, and DFT didn't calculate them, so one may still be lower."]}, "run_times": {"this_property": ["Our DFT code, r²SCAN single point with Bader charges (24 atoms, 216 k-points, spin-polarised): 3.1 min on 16 vCPUs (AMD EPYC)."]}}